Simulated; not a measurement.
{"formula": "ZrCo4Pt", "space_group": "F-43m", "property": "magnetocrystalline anisotropy and orbital moments", "method": {"name": "r²SCAN with spin–orbit coupling, by second variation with a local stand-in for r²SCAN's exchange–correlation kernel in the spins' response", "program": "dft", "known_error": "We haven't tested its orbital moments against measurements."}, "notes": ["Orbital moments are means over a site's atoms, within atomic spheres, in second variation, and positive where parallel to the atom's spin.", "The finest k-mesh has 512 points, with 55 empty bands and a smearing of 0.1 eV.", "The remaining notes are on the crystal's structure and ground state.", "r²SCAN puts the magnetic metals Cr, Fe and Co too low in energy beside many of their compounds, so one that has been made can seem unstable, most of all where that element is among its competing phases.", "r²SCAN can give a metal moments that are too large, or that the real one lacks, and can choose the wrong order."], "values": {"anisotropy_constant_MJ_per_m3": null, "spin_magnetisation_T": 1.0, "orbital_moments_μB": {"spins along a": {"Zr": -0.009, "Co": 0.055, "Pt": 0.103}}}, "structure": {"cell": {"a": 6.797}, "sites": [["Zr", "4a", 0, 0, 0], ["Co", "16e", 0.6246, 0.6246, 0.6246], ["Pt", "4c", 0.25, 0.25, 0.25]], "relaxed_in": "r²SCAN", "starting_structure": "a calculated one from the Alexandria database"}, "ground_state": {"method": "r²SCAN", "program": "dft", "energy_above_hull_meV_per_atom": 80, "magnetic_order": "ferromagnetic"}, "notes_on_the_results": {"notes": ["Spin–orbit coupling is added to the collinear state by second variation. In r²SCAN the spin moments within atomic spheres are Zr −0.34, Co 1.88, Pt 0.23 μB.", "The crystal and its order are cubic, so to second order in the coupling no direction is favoured. The fourth-order constant that is left isn't calculated. In a metal it is usually some hundredths of a MJ/m³, but can be much more where an atom has a large orbital moment."]}, "run_times": {"this_property": ["r²SCAN single point with force-theorem magnetic anisotropy (6 atoms, 8×8×8 k-mesh, spin-polarised): 44 s on 4 vCPUs (AMD EPYC)."]}}